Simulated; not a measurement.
{"material": "amorphous Ge₃₄Si₃₁Se₃₅", "nominal_atomic_percent": {"Ge": 34.0, "Se": 35.0, "Si": 31.0}, "how_its_cells_were_made": "A learned potential (a NEP) cooled 6 melts of about 100 atoms (starting temperature 1200 K) at 0.7 K/ps, under 0.3 GPa, and another, PET-MAD, annealed them. VASP, in r²SCAN+rVV10 without spin, then relaxed each glass's atoms and volume at 0 K. The melts were cooled under a load, which was chosen to bring six trial glasses near their measured densities. So fast a quench leaves more disorder than a real glass has, and the composition may really crystallise or unmix.", "cell": "Number 5 of 6. One cell's values scatter about the glass's.", "atoms_in_the_cell": {"Ge": 34, "Se": 35, "Si": 31}, "structure": {"method": "A learned potential's quench, last relaxed in r²SCAN+rVV10 by our DFT code.", "cubic_cell_side_angstrom": 13.598, "positions_angstrom": {"Ge": [[13.25, 6.11, 3.96], [12.87, 10.26, 2.56], [3.12, 3.93, 3.18], [11.31, 5.9, 5.65], [3.1, 2.47, 6.55], [4.53, 9.2, 3.48], [5.16, 2.88, 7.94], [10.71, 10.95, 7.73], [10.52, 3.58, 6.2], [8.75, 8.07, 8.09], [2.09, 10.96, 13.5], [9.72, 12.05, 3.99], [9.62, 4.15, 1.96], [11.46, 2.0, 4.62], [2.89, 1.48, 2.17], [2.97, 11.55, 9.79], [12.4, 0.37, 6.07], [2.05, 5.88, 4.56], [11.88, 3.78, 11.21], [4.83, 13.0, 12.31], [11.07, 7.14, 7.81], [11.26, 12.62, 9.4], [12.29, 0.98, 8.36], [0.96, 13.01, 5.4], [7.81, 1.61, 4.14], [7.06, 1.26, 7.41], [6.97, 9.8, 3.5], [13.32, 7.9, 2.11], [10.39, 10.2, 2.58], [11.38, 11.88, 5.66], [7.74, 11.36, 5.23], [11.52, 6.02, 10.05], [12.76, 0.04, 2.02], [8.08, 3.18, 6.1]], "Se": [[7.69, 5.49, 10.66], [4.51, 5.5, 1.97], [4.08, 12.74, 8.0], [6.99, 11.31, 8.92], [4.78, 2.66, 10.27], [6.48, 8.57, 0.14], [6.02, 6.46, 5.44], [9.34, 10.69, 0.45], [9.37, 6.32, 4.2], [2.14, 9.43, 9.12], [9.73, 1.14, 1.02], [10.94, 2.94, 8.52], [7.33, 2.22, 12.42], [1.85, 7.69, 1.08], [1.47, 3.38, 9.34], [4.63, 3.11, 4.87], [3.12, 11.13, 2.33], [11.16, 4.91, 0.11], [4.09, 9.6, 5.85], [9.47, 13.5, 10.74], [1.48, 6.47, 11.12], [13.43, 4.26, 2.43], [11.97, 11.77, 12.76], [12.16, 8.24, 13.3], [4.69, 10.86, 11.28], [9.12, 8.96, 10.33], [0.79, 3.47, 6.09], [4.58, 12.95, 4.68], [0.14, 8.97, 6.06], [6.43, 2.32, 2.33], [5.12, 7.59, 8.91], [2.36, 3.76, 12.96], [13.08, 1.66, 0.14], [7.63, 5.27, 1.08], [2.56, 6.22, 6.87]], "Si": [[13.37, 10.9, 4.87], [6.1, 12.64, 0.76], [12.3, 9.17, 7.88], [7.62, 13.5, 9.37], [1.35, 13.06, 10.71], [13.59, 11.77, 0.82], [6.11, 0.92, 10.95], [6.68, 13.5, 5.43], [0.97, 1.14, 9.09], [4.44, 13.15, 2.39], [0.74, 4.26, 11.39], [13.08, 7.54, 11.09], [1.04, 0.69, 3.39], [2.47, 13.3, 12.75], [6.49, 4.78, 6.99], [8.9, 8.34, 3.12], [7.09, 6.39, 8.62], [8.43, 10.41, 7.34], [9.53, 6.85, 11.02], [7.18, 10.53, 1.2], [9.93, 0.74, 3.28], [0.04, 2.66, 4.06], [4.44, 7.5, 6.71], [10.19, 6.94, 13.25], [7.45, 1.01, 0.74], [1.74, 1.7, 0.09], [13.57, 9.53, 9.86], [13.04, 11.68, 10.77], [3.24, 7.17, 2.84], [2.28, 0.32, 7.23], [8.34, 7.43, 1.02]]}}, "density": {"method": "The volume that VASP's r²SCAN+rVV10 gave after the learned potential's quench.", "known_error": "It was about 4% under the measured density in 32 chalcogenide glasses and films.", "g_per_cm3": 4.03}, "thermal_conductivity": {"method": "Calculated by the harmonic theory of Allen and Feldman, in r²SCAN+rVV10 without spin, by our plane-wave PAW DFT code. That relaxed the cell's atoms again at its volume, to 0.003 eV/Å, and found its force constants by perturbation theory, at 300 eV and Γ. They were interpolated to 4×4×4 wavevectors. The long-ranged forces of the Born charges are left out in this cell, where the filled and empty levels at that k-point, which may be a defect's, lie within 0.5 eV, and the levels there are smeared by 0.05 eV. A mode's diffusivity sums its couplings to the others by the heat flux, and we gave that sum's delta function a Gaussian's standard deviation of 0.57 meV, which is four spacings of the lower half of the modes. The modes have Bose–Einstein statistics, and the structure is frozen at every temperature. Anharmonicity, the long free paths of sound waves, any electrons' heat and a film's interfaces are left out.", "known_error": "It usually reads low, and it failed its check on changes. For about 35 chalcogenide glasses and films at room temperature, it gave a median of about 0.75 of the measured value, and 0.6 to 1.15 for eight in ten. Most bulk selenides read about 0.7, as did Ge₂Sb₂Te₅, the best-measured film, while one laboratory's films and two Te-rich glasses mostly read high. It followed the changes among bulk Ge–Ga–Se glasses, but among like tellurides it did worse than assuming none. Other temperatures are unchecked, and many such glasses soften or crystallise below 600 K.", "at_300_k_w_per_m_k": 0.244, "along_x_y_and_z_at_300_k_w_per_m_k": [0.243, 0.247, 0.242], "by_temperature_w_per_m_k": {"100 K": 0.205, "150 K": 0.226, "200 K": 0.236, "250 K": 0.241, "300 K": 0.244, "400 K": 0.247, "500 K": 0.249, "600 K": 0.249}}, "run_times": ["r²SCAN+rVV10 relaxation, perturbation theory and Allen–Feldman sums in our DFT code (100 atoms): 679 s on 16 vCPUs (AMD EPYC)."]}